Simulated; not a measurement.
{"series": "W on Pb's site in different crystals", "what_changes": "the host, in order of its band gap", "about": "These values are gathered from the members' own records, and the series may have further members that aren't given here. A pair of members is compared in the methods that have both. The methods disagree on it if two put it in opposite orders, each by more than any stated margin, and it's otherwise too close to tell if one is within that margin. Signs are counted likewise. A percentage is null where the mean size is within the margin. Agreement between methods doesn't show that they're right.", "quantities": [{"quantity": "formation energy from the elements at 0 K, with the Fermi level in mid-gap, in eV", "methods_and_checks": ["The guest comes from its element at 0 K, and any atom that it replaces returns to its own, so no compound limits their chemical potentials. The Fermi level is in the middle of HSE06's gap, and each method has its own lowest charge there. The elements have r²SCAN's structures and magnetic orders in each method, but for weak moments and moves worth under 0.05 eV, and any change that r²SCAN found in a larger supercell is added in each. Unless it's noted otherwise, the r²SCAN and rev-vdW-DF2 values are VASP's, shifted by our DFT code's difference from it on single points in r²SCAN. The HSE06 value comes from the same code and supercells as its levels, with no dispersion forces. The rev-vdW-DF2 value comes from single points in VASP on r²SCAN's structures and spins, at each charge within 0.5 eV of the lowest in r²SCAN. HSE06's and rev-vdW-DF2's formation energies haven't been checked against measurements."], "members": [{"member": "PbSe (Fm-3m)", "note": "The charge in mid-gap is +2 in r²SCAN+rVV10, +4 in rev-vdW-DF2.", "r²SCAN+rVV10": 2.68, "rev-vdW-DF2": 2.52}, {"member": "PbS (Fm-3m)", "note": "The charge in mid-gap is +3 in r²SCAN+rVV10, +2 in HSE06, +4 in rev-vdW-DF2. HSE06's value rests on elemental W, and a hybrid is poorly suited to a metal with partly filled d bands.", "r²SCAN+rVV10": 1.92, "HSE06": 1.62, "rev-vdW-DF2": 1.82}, {"member": "PbTiO3 (P4mm)", "note": "The shift of VASP's values is 0.28 eV downwards.", "r²SCAN": 0.52, "rev-vdW-DF2": 0.71}, {"member": "Pb2ZrTiO6 (R3m)", "note": "HSE06's value rests on elemental W, and a hybrid is poorly suited to a metal with partly filled d bands. The shift of VASP's values is 0.52 eV downwards.", "r²SCAN": -0.17, "HSE06": -0.41, "rev-vdW-DF2": 0.16}, {"member": "PbZrO3 (Pbam)", "note": "The shift of VASP's values is 0.40 eV downwards. The host is probably unstable at 0 K.", "r²SCAN": -0.27, "rev-vdW-DF2": 0.0}], "agreement": {"margin": 0.1, "all methods": {"on_each_member's_sign": {"agree": 3, "disagree": 1, "too_close_to_tell": 1}, "on_each_pair's_order": {"agree": 4, "disagree": 0, "too_close_to_tell": 1}}, "r²SCAN against rev-vdW-DF2": {"on_each_member's_sign": {"agree": 1, "disagree": 1, "too_close_to_tell": 1}, "on_each_pair's_order": {"agree": 2, "disagree": 0, "too_close_to_tell": 1}, "mean_difference": -0.263, "mean_absolute_difference_as_percent_of_the_mean_size": 90.8, "mean_absolute_difference_in_changes_between_members_as_percent_of_their_mean_size": 19.7}, "r²SCAN+rVV10 against rev-vdW-DF2": {"on_each_member's_sign": {"agree": 2, "disagree": 0}, "on_each_pair's_order": {"agree": 1, "disagree": 0}, "mean_difference": 0.13, "mean_absolute_difference_as_percent_of_the_mean_size": 6.0, "mean_absolute_difference_in_changes_between_members_as_percent_of_their_mean_size": 8.6}, "HSE06 against rev-vdW-DF2": {"on_each_member's_sign": {"agree": 1, "disagree": 1}, "on_each_pair's_order": {"agree": 1, "disagree": 0}, "mean_difference": -0.385, "mean_absolute_difference_as_percent_of_the_mean_size": 38.9, "mean_absolute_difference_in_changes_between_members_as_percent_of_their_mean_size": 22.3}}}]}